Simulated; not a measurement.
{"formula": "ZnInAlO4", "space_group": "Cmcm", "property": "point defect", "of": {"defect": "N on O's site", "site": ["O", "8g", 0.2355, 0.5143, 0.25]}, "method": {"name": "DD-RSH-CAM supercell at one k-point, with the atoms held where r²SCAN left them after a search in PBEsol, and corrected for its size", "program": "VASP 6.6.1, with our DFT code for the band gap and the permittivities, and pydefect 0.10.1 for the correction", "known_error": "Four deep acceptors' levels were 0.4 to 1.2 eV deeper than measured."}, "notes": ["Charges from +1 to −1 were calculated, in a supercell of 84 atoms whose images lie 9.7 Å apart. There, at one mean-value k-point, away from Γ, VASP relaxed eleven defect structures with PBEsol, and then, with r²SCAN, the best at each charge that the defect held. A relaxation stops, often at its first step in the second functional, once it is predicted to gain under 4 meV more in the first or 8 meV in the second, and that gain is counted. One that runs out of steps may have up to 50 meV left. The size correction (after Kumagai and Oba) uses a static permittivity of 8.0 to 18.5 by axis. Of two sites it is on the one that is lowest at a charge of −1, by 0.57 eV in PBEsol. Its other charges were started only there, and on another site its levels may differ.", "Only the nearest neighbours are listed, so longer bonds may be left out.", "The remaining notes are on the crystal's structure and ground state.", "The gap of an oxide of Zn, Cd, In or tetravalent Sn in r²SCAN is often half the real one."], "caution": "Some of these results are doubtful; see the notes after them.", "values": {"host_band_gap_eV": 4.89, "stable_charges": [1, 0, -1], "transition_levels": [{"charges": "+1/0", "above_valence_band_eV": 0.25, "below_conduction_band_eV": 4.63}, {"charges": "0/-1", "above_valence_band_eV": 2.57, "below_conduction_band_eV": 2.32}]}, "structure": {"cell": {"a": 5.771, "b": 8.797, "c": 6.348}, "sites": [["Zn", "4c", 0, 0.3353, 0.25], ["In", "4a", 0, 0, 0], ["Al", "4c", 0, 0.6494, 0.25], ["O", "8f", 0, 0.2409, 0.5213], ["O", "8g", 0.2355, 0.5143, 0.25]], "relaxed_in": "r²SCAN", "starting_structure": "a calculated one from the Alexandria database"}, "ground_state": {"method": "r²SCAN", "program": "our DFT code", "energy_above_hull_meV_per_atom": 92, "magnetic_order": "none"}, "notes_on_the_results": {"notes": ["VASP then ran DD-RSH-CAM on three of the defect's structures and on the perfect cell, with the atoms held. Those are the states that were stable in r²SCAN or might become so, and the hybrid hasn't tested any other charge. The valence-band top is the perfect cell's highest level, moved by r²SCAN's step from its k-point to the true top, and the gap of 4.9 eV is DD-RSH-CAM's by our DFT code. DD-RSH-CAM's share of exact exchange falls from 100% at short range to 27% at long range, which is the inverse of the crystal's electronic permittivity, and is half way between at 0.3 Å.", "As the Fermi level rises through the gap, the defect's charge goes from +1 to 0, then −1. (+1/0) lies 0.25 eV above the valence-band top and 4.63 eV below the conduction-band bottom. (0/−1) lies 2.57 eV above the valence-band top and 2.32 eV below the conduction-band bottom.", "Counting from the valence-band top, the study from r²SCAN's energies, in HSE06's gap of 3.3 eV, has (0/−1) at 1.47 eV. That puts (0/−1) 1.87 eV below HSE06's conduction-band bottom.", "At a charge of −1, it has 1 Al at 1.82 Å, 1 Zn at 1.96 Å and 2 In at 2.11 Å, where O had 1 Al at 1.81 Å, 1 Zn at 2.08 Å and 2 In at 2.21 Å. At a charge of 0, with one unpaired electron and 73% of the atoms' spin on one N, it has 1 Al at 1.88 Å, 1 Zn at 2.02 Å and 2 In at 2.24 Å, where O had 1 Al at 1.81 Å, 1 Zn at 2.08 Å and 2 In at 2.21 Å. At a charge of +1, it has 1 O at 1.74 Å, 1 Al at 1.84 Å, 1 Zn at 2.07 Å and 2 In at 2.29 Å, where O had 1 Al at 1.81 Å, 1 Zn at 2.08 Å and 2 In at 2.21 Å, and one O atom has moved 0.9 Å towards the defect's site.", "At a charge of +1, DD-RSH-CAM leaves a force of 0.9 eV/Å, net of any in the perfect cell, on an atom, so that state might gain up to some tenths of an eV by relaxing.", "In the study in r²SCAN, the last hole at a charge of +1 is bound hardly more deeply, if at all, than one that traps itself in the perfect crystal, which gains 0.55 eV with its self-interaction avoided. So it may belong or pass to the host, and that charge may not be stable. In our tests on nine oxides of Zn, Cd or main-group metals, DD-RSH-CAM's gap was always wider than the measured one, by 0.7 eV on average. So this gap may be too wide, and levels may lie nearer one edge or both than is given."]}, "run_times": {"this_property": ["Our DFT code, r²SCAN DFPT permittivity and Born charges with their ground state (14 atoms, 90 k-points, further k-points of its own for the field's response): 35 s on 4 vCPUs (AMD EPYC 9R45).", "Our DFT code, RPA@r²SCAN dielectric matrix at one q-point with its ground state (14 atoms, 4 k-points, 672 empty bands, 150 eV screening cutoff): 12 s on 16 vCPUs (AMD EPYC).", "Our DFT code, DD-RSH-CAM single point (14 atoms, 64 k-points): 33 s on 16 vCPUs (AMD EPYC).", "Our DFT code, r²SCAN single point (14 atoms, 60 k-points): 17 s on 4 vCPUs (Intel Xeon).", "Our DFT code, HSE06 single point (14 atoms, 64 k-points): 25 s on 16 vCPUs (AMD EPYC).", "Our DFT code, r²SCAN single point with band energies (14 atoms, 180 k-points, bands at 4 k-points): 10 s on 4 vCPUs (Intel Xeon 6975P-C).", "Our DFT code, r²SCAN DFPT Γ-point phonons, permittivity and Born charges with their ground state (14 atoms, 90 k-points, further k-points of its own for the field's response): 3.3 min on 4 vCPUs (Intel Xeon Platinum 8375C).", "pydefect, finite-size charge corrections, 12 runs: 2 to 3 s each on 4 vCPUs (AMD EPYC), summing to 28 s.", "Its runs, timed or not, include those on the perfect crystal, and the semilocal search for the defect's structures."]}}